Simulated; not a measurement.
{"formula": "Bi4(P2Se6)3", "space_group": "P2_1/c", "property": "orbital make-up of the electronic states", "method": {"name": "r²SCAN+rVV10, with Löwdin's projections of the states", "program": "our DFT code", "known_error": "In our tests on 61 crystals, our DFT code and VASP agreed within 0.05 eV on a centre and 1 point on a share nine times in ten, but another choice of orbitals often changes a share by 10 to 60% of itself, and typically moves a centre by 0.1 eV, or by 0.3 for an early metal's d and 0.7 for a metal's p."}, "notes": ["Our DFT code projects the states on free atoms' orbitals, made orthogonal by Löwdin's method, and our own script averages over energy, so counts and shares are approximate.", "A shell's centre is the mean energy of the middle 80% of its filled states, over all its element's atoms, and its marks are the means around their 10% and 90% points. Its count includes its share of the bonds, so a formally empty shell has one too.", "Energies are from the valence-band top, and states are counted down to −17 eV. A shell may have gaps between its marks, so its centre is a mean and needn't be a level. Weight in a distant band can pull a mark far out, and the centre too.", "The shares of the highest filled and the lowest empty state are means over any states that are degenerate with them. Those within 0.3 eV can differ, since a flatter band nearby can outweigh that state.", "The rest of the states lies in shells that aren't named, such as most elements' outer s, or in no orbital, as between the atoms.", "These states are calculated without spin–orbit coupling, which would split Bi 6p and Se 4p.", "The remaining notes are on the crystal's structure and ground state.", "Without spin–orbit coupling, the gap in r²SCAN+rVV10 of a compound of Pb, Bi or Po can be far wider than the real one, as it is in PbTe and Bi₂Te₃.", "With spin–orbit coupling a gap in r²SCAN+rVV10 is usually too narrow, so it needn't be nearer the real one than the gap without."], "caution": "The crystal's structure or ground state is in some doubt; see the notes after the results.", "structure": {"cell": {"a": 9.601, "b": 7.463, "c": 22.839, "beta": 113.1}, "sites": [["Bi", "4e", 0.0705, 0.0813, 0.3366], ["Bi", "4e", 0.3872, 0.1848, 0.6474], ["P", "4e", 0.0755, 0.062, 0.1446], ["P", "4e", 0.2456, 0.6583, 0.6863], ["P", "4e", 0.4251, 0.5587, 0.9532], ["Se", "4e", 0.1218, 0.1527, 0.0624], ["Se", "4e", 0.1491, 0.0545, 0.88], ["Se", "4e", 0.1522, 0.2363, 0.7206], ["Se", "4e", 0.1588, 0.6399, 0.1092], ["Se", "4e", 0.2015, 0.5889, 0.9571], ["Se", "4e", 0.2211, 0.7398, 0.2713], ["Se", "4e", 0.4288, 0.1333, 0.3816], ["Se", "4e", 0.4695, 0.5448, 0.7034], ["Se", "4e", 0.4712, 0.1828, 0.0516]], "relaxed_in": "r²SCAN+rVV10", "starting_structure": "a calculated one from the Materials Project"}, "values": {"filled_shells": {"Bi 6s": {"electrons_per_atom": 2.0, "centre_eV": -10.26, "lower_mark_eV": -12.8, "upper_mark_eV": -4.4}, "Bi 6p": {"electrons_per_atom": 2.3, "centre_eV": null, "lower_mark_eV": null, "upper_mark_eV": -1.7}, "P 3p": {"electrons_per_atom": 3.0, "centre_eV": null, "lower_mark_eV": null, "upper_mark_eV": -2.6}, "Se 4p": {"electrons_per_atom": 4.4, "centre_eV": -2.25, "lower_mark_eV": -6.0, "upper_mark_eV": -0.5}}, "shares_within_0.3_eV_of_the_valence_band_top_percent": {"Se 4p": 94, "P 3p": 2, "Bi 6s": 1, "Bi 6p": 1, "the rest": 3}, "shares_within_0.3_eV_of_the_conduction_band_bottom_percent": {"Bi 6p": 47, "Se 4p": 30, "P 3p": 8, "the rest": 14}, "shares_of_the_highest_filled_state_percent": {"Se 4p": 93, "P 3p": 2, "Bi 6s": 1, "the rest": 3}, "shares_of_the_lowest_empty_state_percent": {"Bi 6p": 52, "Se 4p": 23, "P 3p": 13, "the rest": 13}}, "ground_state": {"method": "r²SCAN+rVV10", "program": "our DFT code", "energy_above_hull_meV_per_atom": 0, "magnetic_order": "none"}, "notes_on_the_results": {"notes": ["Part of Bi 6p lies far down, among the s bands, which pull its lower mark down to −10.2 eV, and can pull its centre too, which comes out at −3.58 eV, so neither is given as a value.", "Part of P 3p lies far down, among the s bands, which pull its lower mark down to −13.2 eV, and can pull its centre too, which comes out at −6.41 eV, so neither is given as a value.", "The remaining notes are on the crystal's structure and ground state.", "The ground state's band edges weren't searched for again with spin–orbit coupling, so its gap with that may be too wide."]}, "run_times": {"this_property": ["Our DFT code, r²SCAN+rVV10 single point with density of states (56 atoms, 36 k-points, 144-point k-mesh for the density of states): 22 min on 16 vCPUs (Intel Xeon)."]}}